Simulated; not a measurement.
{"formula": "SrP5", "space_group": "Pnma", "property": "optical response and colour of a metal", "method": {"name": "r²SCAN", "program": "dft", "known_error": "In our tests on 21 metals, its reflectance near 633 nm missed the measured one by 4 percentage points in the median, but by 19 to 28 in copper, TiN and AuAl₂, and in an earlier test by 38 in VN."}, "notes": ["The spectrum is that of independent particles, without local fields or spin–orbit coupling. The free electrons' damping isn't calculated, but taken as 0.1 eV. The transitions between bands are smeared by 0.1 eV, and their lifetimes, which would smooth peaks and dips, are left out.", "A reflectance is a flat surface's at normal incidence, and the colour is that of its mirror reflection in daylight. They and ε are means over polarisations. The film is free-standing and has that mean ε, and the sunlight is AM1.5G. The sphere is far smaller than the wavelength, and a value for a range is a mean over photon energy."], "caution": "Some of these results are doubtful; see the notes after them.", "values": {"unscreened_plasma_energy_of_free_electrons_eV": null, "polarisation_of_plasmon_and_onset": "none, as they are those of the mean ε", "lowest_plasmon_eV": null, "interband_onset_eV": null, "reflectance_percent": {"450 nm": 38, "550 nm": 36, "633 nm": 37, "650 nm": 38}, "permittivity_at_633_nm": {"ε1": 10, "ε2": 11}, "interband_ε2": {"0.5 eV": 5.2, "0.75 eV": 4.7, "1 eV": 11, "1.25 eV": 9.5, "1.5 eV": 8.4, "2 eV": 10, "3 eV": 8.9, "5 eV": 12}, "colour_CIELAB": {"L*": 67, "a*": 1, "b*": -2, "C*": 2}, "sunlight_absorbed_by_an_opaque_piece_percent": 63, "daylight_through_a_10_nm_film_percent": 39, "width_of_hyperbolic_range_eV": 0.45, "absorption_of_a_small_sphere_in_water_um2_per_um3": {"400 to 700 nm": 8.0, "700 to 1350 nm": 3.1}, "mean_interband_ε2_from_800_to_2500_nm": 7.9}, "structure": {"cell": {"a": 12.58, "b": 6.474, "c": 6.372}, "sites": [["Sr", "4c", 0.0916, 0.25, 0.0638], ["P", "4c", 0.1925, 0.25, 0.5153], ["P", "4c", 0.3361, 0.25, 0.9749], ["P", "4c", 0.3592, 0.25, 0.6343], ["P", "8d", 0.0718, 0.007, 0.6098]], "relaxed_in": "r²SCAN", "starting_structure": "a calculated one from the Open Quantum Materials Database"}, "ground_state": {"method": "r²SCAN", "program": "dft", "energy_above_hull_meV_per_atom": 104, "magnetic_order": "none"}, "notes_on_the_results": {"notes": ["In this method it is a semimetal, whose few free carriers depend on how the Fermi level is smeared. Their plasma energy comes out about 1.2 eV (1.1 along a, 1.8 along b and 0.5 along c), which is too rough to count as a value, and the plasmon gets none either.", "Up to 8 eV, the mean ε₂ of the transitions between bands has local peaks of 12 at 1.1 eV, 11 at 2.7 eV and 12 at 4.9 eV. It is already over 1 at 0.3 eV, the lowest energy that is looked at, so no onset is given.", "At 633 nm, by axis, ε is 9.8 + 22i along a, 10 + 6.0i along b and 11 + 4.0i along c. Depending on the polarisation, it reflects 50% along a, 32% along b and 30% along c, a contrast of 20 points.", "Between 0.5 and 5 eV, a small sphere of it in water absorbs with its most prominent peak at 0.74 eV, where its cross-section for each volume is 13 μm² per μm³ and ε is −3.5 + 2.1i for the polarisation that absorbs most. By 5 eV that cross-section has risen further, to 35. The sphere's plasmon needs ε₁ near −3.5 and a small ε₂.", "From 0.32 eV to 0.77 eV the crystal is hyperbolic: ε₁ is negative for one polarisation and positive for another, and in both larger in size than ε₂. The loss matters least at 0.56 eV, where ε is 25 + 7.2i along a, −17 + 5.3i along b and 9.8 + 2.0i along c. Its lower end is set by the positive ε₁, and just beyond it ε is 14 + 14i along a. Its upper end is set by the negative ε₁, and just beyond it ε is −1.7 + 1.9i along b.", "The remaining notes are on the crystal's structure and ground state.", "Another structure of this formula, one built by analogy with a form of YbP₅, in space group P2_1, lies 48 meV per atom below the crystal."]}, "run_times": {"this_property": ["r²SCAN single point with independent-particle optics (24 atoms, 144 k-points, 72-point k-mesh for the optics, 239 bands, k·p interpolation between the k-points): 72 s on 16 vCPUs (Intel Xeon)."]}}